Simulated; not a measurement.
{"material": "amorphous Ga₀.₇Mg₀.₃O₁.₁₆N₀.₁₃ on Si", "family": "amorphous insulators on silicon, germanium and other cubic channels", "design": {"channel": "Si", "host": "Ga", "guest": "Mg", "share": 0.3, "nitrogen": 0.1}, "what": "one periodic stack of amorphous Ga₀.₇Mg₀.₃O₁.₁₆N₀.₁₃ and Si(001), with two interfaces", "formula": "Ga44Mg19N10O86Si88", "method": "A stack is periodic, with two abrupt interfaces on Si(001), and has no native oxide, interlayer, hydrogen or fixed charge. The insulator has just enough extra anions to take the electrons of the faces' cut bonds. The insulator was melted and quenched between the faces by the learned potential PET-MAD, with every mass set to 25 u, under restraints that keep the channel whole, its back bonds free of anions, the anions apart and the film unpolarised. Then r²SCAN relaxed it for up to about eight steps at one k-point, with the channel's inner planes held, and lined up the two sides by the potentials at their atoms. The insulator's edges are medians over 6 cells of the glass alone, which PET-MAD quenched and r²SCAN relaxed. They are from PBE0 with 1/ε∞ of exact exchange, in one snapshot of PET-MAD's zero-point and 300 K vibrations. The channel's edges are HSE06's at r²SCAN's lattice, with the valence edge raised as spin–orbit coupling raises r²SCAN's. The code is our DFT code, but for the channel's lattice and spin–orbit shift and the glass's ε∞, which are VASP's.", "check_against_measurements": {"summary": "This method failed its check, against internal photoemission from one group on 12 channels and photoemission from seven groups on silicon. Between channels, a change in the insulator's conduction edge over the channel's valence edge was 0.68 eV off (root mean square), where 0.5 was allowed and predicting no change gives 0.70. A change of insulator was 0.69 eV off for electrons, against 0.64, and 0.87 for holes, against 0.92. Without silica, both were about twice as far off as predicting no change. Against internal photoemission, the conduction edges of insulators other than silica lay 0.5 eV too low on silicon, on average, and 0.5 eV too high on germanium. Barriers for holes were 0.7 eV too high on average, and Al₂O₃'s and HfO₂'s on silicon 0.9 to 2.3 eV too high. Nine of the alloy channels weren't compared, SiGe among them. The channel's gap, which the barrier for electrons subtracts, is unchecked, as are the density, the permittivity and the bonds.", "properties": {}}, "caveats": ["The potential feels no long-range field, and it sets where the ions near the interface end up, and so the interface's dipole. Melting eight pairs again in r²SCAN moved their mean barriers by up to 0.7 eV, and the standard errors leave that out.", "A stack has a gap if r²SCAN gives it over 0.3 eV at its one k-point. The others are averaged in, and the mean is unsound if they are the majority.", "By our own rule, a cell is partly crystallised if its cations' strongest Bragg peak is over half a perfect crystal's. Glassy ones have 0.15 to 0.4 of it, and some lie between.", "The hybrid's gaps of these glasses can miss those of real films by about 2 eV either way. Silica's is 9.9 eV against a measured 8.9 (Afanas'ev and Stesmans, 2000)."], "this_stack": {"electron_barrier_ev": -0.098, "hole_barrier_ev": 3.554, "r2scan_gap_at_one_k_point_ev": 0.611}, "mean_of_all_stacks": {"electron_barrier_ev": -0.106, "hole_barrier_ev": 3.561, "percent_with_a_gap": 50.0}, "partly_crystallised": false, "strongest_bragg_peak_of_the_cations": 0.198, "mean_atom_of_the_channel_faces": {"bonds_to_insulator_anions": 2.0, "bonds_to_insulator_cations": 0.062, "bonds_along_the_face": 0.0, "share_with_under_four_bonds": 0.0}, "largest_force_left_ev_angstrom": 0.059, "quench_ps": 14.4, "structure_from_learned_potential": {"lattice_angstrom": [[10.88, 0.0, 0.0], [0.0, 10.88, 0.0], [0.0, 0.0, 32.431]], "sites_fractional": [["Si", 0.0362, 0.0291, 0.4252], ["Si", 0.2332, 0.2331, 0.4205], ["Si", 0.0167, 0.5219, 0.4101], ["Si", 0.2161, 0.7417, 0.4229], ["Si", 0.527, 0.0215, 0.4218], ["Si", 0.7328, 0.2327, 0.4263], ["Si", 0.5236, 0.524, 0.4258], ["Si", 0.7472, 0.7161, 0.4167], ["Si", 0.1314, 0.3719, 0.3758], ["Si", 0.3789, 0.1259, 0.3794], ["Si", 0.1213, 0.8812, 0.3772], ["Si", 0.3729, 0.6292, 0.3844], ["Si", 0.6242, 0.3746, 0.3827], ["Si", 0.8834, 0.1312, 0.3836], ["Si", 0.6335, 0.8735, 0.3813], ["Si", 0.8745, 0.6218, 0.3691], ["Si", 0.9982, 0.2516, 0.3362], ["Si", 0.2535, 0.001, 0.3364], ["Si", 0.0015, 0.756, 0.3337], ["Si", 0.2571, 0.5026, 0.337], ["Si", 0.5014, 0.2521, 0.3372], ["Si", 0.7567, 0.0025, 0.3388], ["Si", 0.4993, 0.7525, 0.3389], ["Si", 0.7439, 0.4919, 0.3346], ["Si", 0.125, 0.125, 0.2935], ["Si", 0.375, 0.375, 0.2935], ["Si", 0.125, 0.625, 0.2935], ["Si", 0.375, 0.875, 0.2935], ["Si", 0.625, 0.125, 0.2935], ["Si", 0.875, 0.375, 0.2935], ["Si", 0.625, 0.625, 0.2935], ["Si", 0.875, 0.875, 0.2935], ["Si", 0.0, 0.0, 0.2516], ["Si", 0.25, 0.25, 0.2516], ["Si", 0.0, 0.5, 0.2516], ["Si", 0.25, 0.75, 0.2516], ["Si", 0.5, 0.0, 0.2516], ["Si", 0.75, 0.25, 0.2516], ["Si", 0.5, 0.5, 0.2516], ["Si", 0.75, 0.75, 0.2516], ["Si", 0.125, 0.375, 0.2097], ["Si", 0.375, 0.125, 0.2097], ["Si", 0.125, 0.875, 0.2097], ["Si", 0.375, 0.625, 0.2097], ["Si", 0.625, 0.375, 0.2097], ["Si", 0.875, 0.125, 0.2097], ["Si", 0.625, 0.875, 0.2097], ["Si", 0.875, 0.625, 0.2097], ["Si", 0.0, 0.25, 0.1677], ["Si", 0.25, 0.0, 0.1677], ["Si", 0.0, 0.75, 0.1677], ["Si", 0.25, 0.5, 0.1677], ["Si", 0.5, 0.25, 0.1677], ["Si", 0.75, 0.0, 0.1677], ["Si", 0.5, 0.75, 0.1677], ["Si", 0.75, 0.5, 0.1677], ["Si", 0.125, 0.125, 0.1258], ["Si", 0.375, 0.375, 0.1258], ["Si", 0.125, 0.625, 0.1258], ["Si", 0.375, 0.875, 0.1258], ["Si", 0.625, 0.125, 0.1258], ["Si", 0.875, 0.375, 0.1258], ["Si", 0.625, 0.625, 0.1258], ["Si", 0.875, 0.875, 0.1258], ["Si", 0.0028, 0.9971, 0.0811], ["Si", 0.2494, 0.2523, 0.0836], ["Si", 0.0024, 0.4957, 0.085], ["Si", 0.2455, 0.7537, 0.0813], ["Si", 0.5057, 0.9963, 0.0848], ["Si", 0.7589, 0.243, 0.0851], ["Si", 0.4955, 0.5048, 0.0825], ["Si", 0.7492, 0.7504, 0.0828], ["Si", 0.1241, 0.3745, 0.0407], ["Si", 0.3835, 0.1277, 0.0457], ["Si", 0.1249, 0.8805, 0.0342], ["Si", 0.366, 0.6267, 0.038], ["Si", 0.6354, 0.3756, 0.0477], ["Si", 0.88, 0.1219, 0.0388], ["Si", 0.6254, 0.8744, 0.0395], ["Si", 0.8793, 0.622, 0.0441], ["Si", 0.986, 0.2669, 0.9962], ["Si", 0.2836, 0.0037, 0.9984], ["Si", 0.0075, 0.7218, 0.9971], ["Si", 0.219, 0.5166, 0.9955], ["Si", 0.5341, 0.2332, 0.008], ["Si", 0.7316, 0.0202, 0.9974], ["Si", 0.4716, 0.7778, 0.9988], ["Si", 0.7759, 0.4736, 0.0046], ["O", 0.8135, 0.1496, 0.6316], ["O", 0.0259, 0.912, 0.9113], ["O", 0.2407, 0.8097, 0.681], ["Ga", 0.5508, 0.4429, 0.6998], ["O", 0.2959, 0.3281, 0.4529], ["Ga", 0.113, 0.4765, 0.533], ["O", 0.5268, 0.7197, 0.9578], ["O", 0.4867, 0.4884, 0.4766], ["O", 0.1852, 0.0002, 0.755], ["Ga", 0.3548, 0.381, 0.7809], ["Ga", 0.4354, 0.1066, 0.5553], ["O", 0.4832, 0.2234, 0.5137], ["O", 0.4944, 0.7502, 0.864], ["Ga", 0.3813, 0.3475, 0.4994], ["O", 0.71, 0.8579, 0.6304], ["Ga", 0.7773, 0.3425, 0.862], ["O", 0.6685, 0.2739, 0.9016], ["N", 0.5064, 0.8429, 0.7079], ["O", 0.9975, 0.3584, 0.5234], ["Mg", 0.9088, 0.889, 0.7348], ["O", 0.62, 0.7601, 0.5156], ["O", 0.6284, 0.1291, 0.9889], ["O", 0.2779, 0.0583, 0.5347], ["Mg", 0.7884, 0.7084, 0.5101], ["O", 0.8974, 0.0195, 0.7849], ["O", 0.8905, 0.425, 0.8955], ["O", 0.8037, 0.7475, 0.6973], ["O", 0.3806, 0.2776, 0.8871], ["Mg", 0.7016, 0.0301, 0.7733], ["Ga", 0.5255, 0.6088, 0.5164], ["Ga", 0.3657, 0.6705, 0.8326], ["O", 0.0089, 0.73, 0.6405], ["O", 0.9735, 0.9581, 0.465], ["Mg", 0.0023, 0.5327, 0.6371], ["N", 0.3457, 0.4984, 0.8262], ["Ga", 0.5197, 0.2332, 0.6271], ["Ga", 0.179, 0.5139, 0.8555], ["O", 0.8027, 0.9403, 0.8703], ["O", 0.1341, 0.3593, 0.8712], ["O", 0.2218, 0.4171, 0.7459], ["O", 0.8805, 0.3733, 0.9905], ["N", 0.6921, 0.4624, 0.7357], ["Ga", 0.7878, 0.5535, 0.7745], ["O", 0.1976, 0.02, 0.6268], ["O", 0.128, 0.2299, 0.5944], ["Ga", 0.8979, 0.9771, 0.5168], ["Mg", 0.5147, 0.7628, 0.5778], ["O", 0.7145, 0.5089, 0.9595], ["O", 0.8702, 0.1948, 0.8676], ["N", 0.2192, 0.8162, 0.4692], ["O", 0.7383, 0.7145, 0.8957], ["Mg", 0.2762, 0.9965, 0.4774], ["Ga", 0.9932, 0.2861, 0.8974], ["O", 0.6315, 0.8759, 0.793], ["Mg", 0.7162, 0.8045, 0.8397], ["Ga", 0.177, 0.8508, 0.7802], ["O", 0.2745, 0.408, 0.54], ["Ga", 0.2392, 0.7446, 0.5216], ["Ga", 0.6754, 0.858, 0.6893], ["Mg", 0.02, 0.7243, 0.5722], ["O", 0.1233, 0.5578, 0.6836], ["O", 0.4751, 0.9707, 0.4673], ["N", 0.3453, 0.8181, 0.8007], ["Ga", 0.841, 0.3933, 0.7098], ["O", 0.8683, 0.4286, 0.6551], ["O", 0.1151, 0.6229, 0.9825], ["O", 0.5116, 0.9487, 0.5593], ["O", 0.0283, 0.2852, 0.7943], ["Ga", 0.6367, 0.3419, 0.7786], ["O", 0.2388, 0.663, 0.874], ["Ga", 0.0665, 0.436, 0.7683], ["Ga", 0.2619, 0.4657, 0.6913], ["O", 0.2596, 0.4379, 0.9567], ["Mg", 0.2579, 0.8481, 0.618], ["Mg", 0.1599, 0.9817, 0.692], ["O", 0.7802, 0.5316, 0.5147], ["O", 0.7463, 0.9946, 0.7144], ["O", 0.4978, 0.0343, 0.8575], ["Ga", 0.61, 0.391, 0.9364], ["Mg", 0.9529, 0.0154, 0.8445], ["Mg", 0.3188, 0.2761, 0.9436], ["Mg", 0.7357, 0.0962, 0.8979], ["O", 0.8384, 0.7442, 0.4547], ["O", 0.3099, 0.1025, 0.6957], ["O", 0.1079, 0.4981, 0.5907], ["Ga", 0.1531, 0.2325, 0.8301], ["N", 0.2814, 0.3482, 0.6516], ["Mg", 0.6747, 0.0296, 0.6104], ["Ga", 0.8994, 0.1856, 0.77], ["O", 0.5404, 0.5069, 0.9004], ["N", 0.1594, 0.1113, 0.4419], ["O", 0.071, 0.8383, 0.8259], ["Ga", 0.451, 0.4167, 0.8636], ["Ga", 0.3105, 0.111, 0.7563], ["O", 0.5337, 0.3132, 0.826], ["Ga", 0.9808, 0.6874, 0.8236], ["Ga", 0.2288, 0.376, 0.5974], ["Ga", 0.8705, 0.1008, 0.6836], ["O", 0.7415, 0.441, 0.8177], ["O", 0.0603, 0.7764, 0.7441], ["O", 0.7295, 0.2024, 0.7862], ["O", 0.3747, 0.1937, 0.6005], ["Ga", 0.8679, 0.4068, 0.4912], ["O", 0.8264, 0.6965, 0.8019], ["O", 0.3772, 0.8904, 0.986], ["O", 0.9932, 0.6767, 0.8803], ["O", 0.4141, 0.766, 0.625], ["O", 0.7743, 0.985, 0.9501], ["O", 0.9854, 0.0758, 0.552], ["O", 0.9386, 0.4533, 0.4445], ["Ga", 0.434, 0.1801, 0.8429], ["O", 0.7315, 0.0238, 0.5162], ["O", 0.5489, 0.0772, 0.6534], ["N", 0.3049, 0.2177, 0.8021], ["O", 0.9085, 0.7378, 0.9589], ["O", 0.0941, 0.6365, 0.5186], ["O", 0.4113, 0.5627, 0.6963], ["N", 0.9059, 0.2371, 0.716], ["Ga", 0.7448, 0.5143, 0.5707], ["O", 0.0953, 0.1207, 0.8657], ["Ga", 0.4042, 0.7287, 0.6786], ["Ga", 0.5789, 0.6747, 0.9084], ["O", 0.471, 0.0449, 0.7547], ["Ga", 0.7578, 0.3155, 0.632], ["O", 0.604, 0.1693, 0.58], ["O", 0.3899, 0.6889, 0.5359], ["O", 0.9308, 0.5015, 0.7453], ["Ga", 0.466, 0.0177, 0.6958], ["O", 0.2591, 0.0979, 0.9596], ["Mg", 0.867, 0.5933, 0.9159], ["Mg", 0.0152, 0.7701, 0.4745], ["O", 0.4885, 0.3114, 0.9672], ["O", 0.635, 0.6242, 0.4346], ["O", 0.4804, 0.3479, 0.7447], ["O", 0.8502, 0.628, 0.5963], ["O", 0.9178, 0.8142, 0.531], ["O", 0.0294, 0.2248, 0.9496], ["N", 0.6017, 0.3592, 0.6524], ["Ga", 0.3978, 0.901, 0.8573], ["Ga", 0.2538, 0.1791, 0.6427], ["O", 0.7914, 0.3491, 0.5759], ["O", 0.1715, 0.8258, 0.567], ["O", 0.5871, 0.5746, 0.5686], ["Ga", 0.4852, 0.8677, 0.7672], ["Ga", 0.1479, 0.064, 0.5711], ["Mg", 0.1548, 0.0378, 0.9146], ["Ga", 0.0971, 0.7209, 0.6914], ["Mg", 0.6658, 0.2049, 0.5241], ["Ga", 0.5898, 0.9261, 0.509], ["O", 0.6296, 0.1253, 0.4352], ["O", 0.7621, 0.2785, 0.4751], ["O", 0.0996, 0.6377, 0.4304], ["O", 0.2606, 0.9091, 0.8885], ["Ga", 0.8362, 0.7431, 0.6403], ["O", 0.082, 0.5553, 0.8099], ["Mg", 0.9567, 0.2494, 0.5715], ["Ga", 0.8616, 0.8592, 0.9187], ["Ga", 0.1265, 0.7969, 0.8829], ["O", 0.9846, 0.9785, 0.6885]]}, "structure_after_r2scan": {"lattice_angstrom": [[10.88, 0.0, 0.0], [0.0, 10.88, 0.0], [0.0, 0.0, 32.431]], "sites_fractional": [["Si", 0.033, 0.0294, 0.4242], ["Si", 0.2324, 0.233, 0.4192], ["Si", 0.0134, 0.5223, 0.4085], ["Si", 0.213, 0.7398, 0.4223], ["Si", 0.524, 0.0216, 0.4206], ["Si", 0.7296, 0.2319, 0.4257], ["Si", 0.5235, 0.5249, 0.4244], ["Si", 0.7448, 0.7179, 0.4139], ["Si", 0.1298, 0.3727, 0.3756], ["Si", 0.3776, 0.1264, 0.3787], ["Si", 0.1197, 0.881, 0.3774], ["Si", 0.3712, 0.6292, 0.3843], ["Si", 0.6231, 0.374, 0.3825], ["Si", 0.8816, 0.1324, 0.3836], ["Si", 0.6305, 0.8748, 0.3804], ["Si", 0.8739, 0.6233, 0.3673], ["Si", 0.9977, 0.2517, 0.3359], ["Si", 0.2524, 0.0006, 0.336], ["Si", 0.0027, 0.7567, 0.3328], ["Si", 0.2561, 0.5022, 0.3366], ["Si", 0.5015, 0.2513, 0.3366], ["Si", 0.7559, 0.0034, 0.3383], ["Si", 0.4985, 0.7515, 0.3383], ["Si", 0.7431, 0.4913, 0.3341], ["Si", 0.125, 0.125, 0.2935], ["Si", 0.375, 0.375, 0.2935], ["Si", 0.125, 0.625, 0.2935], ["Si", 0.375, 0.875, 0.2935], ["Si", 0.625, 0.125, 0.2935], ["Si", 0.875, 0.375, 0.2935], ["Si", 0.625, 0.625, 0.2935], ["Si", 0.875, 0.875, 0.2935], ["Si", 0.0, 0.0, 0.2516], ["Si", 0.25, 0.25, 0.2516], ["Si", 0.0, 0.5, 0.2516], ["Si", 0.25, 0.75, 0.2516], ["Si", 0.5, 0.0, 0.2516], ["Si", 0.75, 0.25, 0.2516], ["Si", 0.5, 0.5, 0.2516], ["Si", 0.75, 0.75, 0.2516], ["Si", 0.125, 0.375, 0.2097], ["Si", 0.375, 0.125, 0.2097], ["Si", 0.125, 0.875, 0.2097], ["Si", 0.375, 0.625, 0.2097], ["Si", 0.625, 0.375, 0.2097], ["Si", 0.875, 0.125, 0.2097], ["Si", 0.625, 0.875, 0.2097], ["Si", 0.875, 0.625, 0.2097], ["Si", 0.0, 0.25, 0.1677], ["Si", 0.25, 0.0, 0.1677], ["Si", 0.0, 0.75, 0.1677], ["Si", 0.25, 0.5, 0.1677], ["Si", 0.5, 0.25, 0.1677], ["Si", 0.75, 0.0, 0.1677], ["Si", 0.5, 0.75, 0.1677], ["Si", 0.75, 0.5, 0.1677], ["Si", 0.125, 0.125, 0.1258], ["Si", 0.375, 0.375, 0.1258], ["Si", 0.125, 0.625, 0.1258], ["Si", 0.375, 0.875, 0.1258], ["Si", 0.625, 0.125, 0.1258], ["Si", 0.875, 0.375, 0.1258], ["Si", 0.625, 0.625, 0.1258], ["Si", 0.875, 0.875, 0.1258], ["Si", 0.0026, 0.9963, 0.0812], ["Si", 0.2493, 0.252, 0.0836], ["Si", 0.0006, 0.4961, 0.085], ["Si", 0.245, 0.7522, 0.0808], ["Si", 0.5046, 0.9968, 0.0844], ["Si", 0.7569, 0.2441, 0.0853], ["Si", 0.494, 0.5051, 0.0825], ["Si", 0.7483, 0.7506, 0.0829], ["Si", 0.1227, 0.374, 0.041], ["Si", 0.3792, 0.1254, 0.0447], ["Si", 0.1218, 0.8775, 0.0337], ["Si", 0.3635, 0.6236, 0.0369], ["Si", 0.6293, 0.3728, 0.0474], ["Si", 0.8771, 0.1205, 0.0394], ["Si", 0.6229, 0.8722, 0.0389], ["Si", 0.8742, 0.6195, 0.0439], ["Si", 0.9818, 0.2675, 0.9985], ["Si", 0.2798, 0.9987, 0.9975], ["Si", 0.0046, 0.7167, 0.9973], ["Si", 0.2154, 0.5127, 0.9945], ["Si", 0.5308, 0.2288, 0.0071], ["Si", 0.7295, 0.0188, 0.9981], ["Si", 0.4685, 0.7755, 0.9985], ["Si", 0.7703, 0.4702, 0.0047], ["O", 0.7972, 0.1325, 0.6322], ["O", 0.0156, 0.9011, 0.9079], ["O", 0.2309, 0.7963, 0.6815], ["Ga", 0.5417, 0.4299, 0.699], ["O", 0.2926, 0.3284, 0.4523], ["Ga", 0.1129, 0.4744, 0.5329], ["O", 0.5216, 0.716, 0.9571], ["O", 0.4834, 0.4909, 0.4755], ["O", 0.1735, 0.9839, 0.755], ["Ga", 0.3442, 0.368, 0.7794], ["Ga", 0.4301, 0.1019, 0.5544], ["O", 0.4809, 0.2223, 0.514], ["O", 0.4854, 0.735, 0.8628], ["Ga", 0.3795, 0.3453, 0.4984], ["O", 0.6983, 0.8445, 0.6304], ["Ga", 0.7752, 0.3334, 0.8611], ["O", 0.666, 0.2653, 0.9001], ["N", 0.4955, 0.8299, 0.7077], ["O", 0.9993, 0.3558, 0.5206], ["Mg", 0.8986, 0.8738, 0.7353], ["O", 0.6112, 0.7591, 0.5099], ["O", 0.6279, 0.1278, 0.9875], ["O", 0.2755, 0.0488, 0.5335], ["Mg", 0.7787, 0.7046, 0.5055], ["O", 0.8885, 0.0023, 0.7849], ["O", 0.879, 0.4267, 0.8947], ["O", 0.7948, 0.7347, 0.6969], ["O", 0.3724, 0.2659, 0.8863], ["Mg", 0.6939, 0.0143, 0.7746], ["Ga", 0.5152, 0.6134, 0.515], ["Ga", 0.3561, 0.6542, 0.8324], ["O", 0.0035, 0.7274, 0.6391], ["O", 0.9706, 0.9591, 0.4646], ["Mg", 0.989, 0.5205, 0.6344], ["N", 0.3389, 0.4823, 0.8253], ["Ga", 0.5072, 0.2217, 0.6284], ["Ga", 0.1746, 0.4936, 0.855], ["O", 0.7944, 0.9341, 0.8696], ["O", 0.1241, 0.3405, 0.8714], ["O", 0.2116, 0.409, 0.7447], ["O", 0.8767, 0.373, 0.9893], ["N", 0.6839, 0.4478, 0.7347], ["Ga", 0.7803, 0.539, 0.7733], ["O", 0.1853, 0.0061, 0.6276], ["O", 0.1259, 0.215, 0.5929], ["Ga", 0.8891, 0.9741, 0.5152], ["Mg", 0.5085, 0.7588, 0.579], ["O", 0.7087, 0.5036, 0.9589], ["O", 0.8788, 0.1928, 0.8703], ["N", 0.2136, 0.816, 0.4685], ["O", 0.7291, 0.7099, 0.8962], ["Mg", 0.2729, 0.9964, 0.4751], ["Ga", 0.9834, 0.2956, 0.9024], ["O", 0.6229, 0.8585, 0.7921], ["Mg", 0.7073, 0.7947, 0.8402], ["Ga", 0.1662, 0.8346, 0.7802], ["O", 0.2734, 0.4032, 0.5397], ["Ga", 0.2326, 0.7485, 0.5212], ["Ga", 0.664, 0.8445, 0.6895], ["Mg", 0.0079, 0.7257, 0.5706], ["O", 0.112, 0.5451, 0.6805], ["O", 0.4705, 0.9721, 0.4663], ["N", 0.334, 0.8007, 0.8], ["Ga", 0.8324, 0.3768, 0.7084], ["O", 0.8614, 0.4083, 0.6535], ["O", 0.1108, 0.6188, 0.9808], ["O", 0.5121, 0.9441, 0.5597], ["O", 0.0178, 0.2709, 0.7932], ["Ga", 0.6281, 0.3266, 0.778], ["O", 0.2291, 0.644, 0.873], ["Ga", 0.0564, 0.4208, 0.7676], ["Ga", 0.2505, 0.4527, 0.6895], ["O", 0.2536, 0.4328, 0.9552], ["Mg", 0.2436, 0.8353, 0.6191], ["Mg", 0.1476, 0.9685, 0.6921], ["O", 0.7875, 0.5304, 0.5147], ["O", 0.7348, 0.9795, 0.7151], ["O", 0.4772, 0.0186, 0.8524], ["Ga", 0.6077, 0.3825, 0.9356], ["Mg", 0.9562, 0.9856, 0.8437], ["Mg", 0.3118, 0.2682, 0.9435], ["Mg", 0.7448, 0.0928, 0.8992], ["O", 0.8365, 0.7468, 0.4519], ["O", 0.2967, 0.0893, 0.6957], ["O", 0.1002, 0.4796, 0.5903], ["Ga", 0.1388, 0.2151, 0.8296], ["N", 0.2756, 0.334, 0.6509], ["Mg", 0.6586, 0.0171, 0.6092], ["Ga", 0.8909, 0.1689, 0.7702], ["O", 0.5374, 0.4961, 0.8986], ["N", 0.1568, 0.1116, 0.4403], ["O", 0.0613, 0.8169, 0.8256], ["Ga", 0.4473, 0.4022, 0.8628], ["Ga", 0.2964, 0.0972, 0.7562], ["O", 0.5245, 0.2972, 0.8247], ["Ga", 0.971, 0.6663, 0.8249], ["Ga", 0.2253, 0.361, 0.596], ["Ga", 0.8565, 0.0848, 0.6835], ["O", 0.7341, 0.4261, 0.8161], ["O", 0.0507, 0.7611, 0.7433], ["O", 0.7217, 0.1873, 0.7863], ["O", 0.3661, 0.1794, 0.6007], ["Ga", 0.8679, 0.4041, 0.4892], ["O", 0.8181, 0.6801, 0.8021], ["O", 0.3756, 0.8882, 0.9844], ["O", 0.9841, 0.6611, 0.8813], ["O", 0.4017, 0.7564, 0.6247], ["O", 0.7746, 0.9828, 0.9506], ["O", 0.9812, 0.0671, 0.5508], ["O", 0.9294, 0.4554, 0.4419], ["Ga", 0.4183, 0.1681, 0.8414], ["O", 0.7248, 0.024, 0.5153], ["O", 0.5366, 0.0645, 0.654], ["N", 0.2913, 0.2088, 0.8004], ["O", 0.9042, 0.7333, 0.959], ["O", 0.0929, 0.6367, 0.521], ["O", 0.4011, 0.5499, 0.6947], ["N", 0.8951, 0.2203, 0.716], ["Ga", 0.7417, 0.5084, 0.569], ["O", 0.1058, 0.0811, 0.858], ["Ga", 0.3935, 0.7166, 0.6785], ["Ga", 0.57, 0.6647, 0.9083], ["O", 0.4565, 0.0296, 0.7546], ["Ga", 0.748, 0.2993, 0.6292], ["O", 0.5957, 0.1646, 0.5811], ["O", 0.3812, 0.6901, 0.5371], ["O", 0.9223, 0.4866, 0.7437], ["Ga", 0.4525, 0.004, 0.696], ["O", 0.2519, 0.0884, 0.9575], ["Mg", 0.8552, 0.59, 0.9183], ["Mg", 0.0092, 0.7722, 0.4724], ["O", 0.4844, 0.3048, 0.9656], ["O", 0.6367, 0.623, 0.4329], ["O", 0.4715, 0.3365, 0.7438], ["O", 0.8466, 0.615, 0.5982], ["O", 0.9055, 0.8097, 0.5294], ["O", 0.0262, 0.226, 0.9516], ["N", 0.5937, 0.3486, 0.6513], ["Ga", 0.3842, 0.8833, 0.8568], ["Ga", 0.2404, 0.1657, 0.6414], ["O", 0.7837, 0.3386, 0.5731], ["O", 0.1587, 0.8369, 0.5659], ["O", 0.5873, 0.5783, 0.566], ["Ga", 0.4743, 0.8545, 0.7675], ["Ga", 0.1425, 0.0376, 0.5696], ["Mg", 0.1522, 0.0205, 0.9121], ["Ga", 0.0871, 0.7069, 0.6908], ["Mg", 0.6641, 0.2072, 0.5262], ["Ga", 0.5844, 0.9257, 0.5079], ["O", 0.6267, 0.1245, 0.4344], ["O", 0.7594, 0.2769, 0.4747], ["O", 0.097, 0.6358, 0.4304], ["O", 0.254, 0.8827, 0.8907], ["Ga", 0.83, 0.7352, 0.6404], ["O", 0.0721, 0.535, 0.8105], ["Mg", 0.9629, 0.2434, 0.5672], ["Ga", 0.8518, 0.8533, 0.9193], ["Ga", 0.1169, 0.7773, 0.8839], ["O", 0.9722, 0.9636, 0.6886]]}, "definitions": "The barrier for holes is the channel's valence edge less the insulator's, and that for electrons is the insulator's conduction edge less the channel's. By our own rule, the glass's valence edge passes over one filled level for every 20 anions, which in oxides usually puts it 0.2 to 0.7 eV under the highest, and with nitrogen can put it further. Its conduction edge passes over up to as many empty levels that are spread over fewer than ten atoms.", "run_times": ["r²SCAN and HSE06 on the channel's crystal in our DFT code (8 atoms): 26 s on 16 vCPUs (Intel Xeon).", "melt, quench and vibrations of the glass with PET-MAD, 6 runs (128 atoms): 2,929 to 4,520 s each on 4 vCPUs (AMD EPYC).", "r²SCAN relaxation of the glass in our DFT code, 6 runs (128 atoms): 107 to 373 s each on 16 vCPUs (AMD EPYC, Intel Xeon).", "levels of the glass in our DFT code, once with HSE06 and twice with dielectric-dependent PBE0, 6 runs (128 atoms): 424 to 734 s each on 16 vCPUs (AMD EPYC, Intel Xeon).", "melt and quench of the insulator on the channel with PET-MAD, 10 runs (247 atoms): 825 to 1,395 s each on 16 vCPUs (AMD EPYC, Intel Xeon).", "r²SCAN relaxation of the stack in our DFT code, 10 runs (247 atoms): 130 to 752 s each on 16 vCPUs (AMD EPYC, Intel Xeon)."]}